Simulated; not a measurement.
{"formula": "Sr3CoTaO7", "space_group": "Aea2", "property": "band gap", "method": {"name": "HSE06, without phonons or spin–orbit coupling, but for the values that name the coupling", "program": "dft", "known_error": "In our tests on 44 magnetic insulators of 3d metals, HSE06 missed the measured gap, mostly an edge of absorption, by 0.7 eV on average, and was usually too wide."}, "notes": ["That is with the moments along c, and is only an estimate, since a magnet's band edges may be other states in the two methods.", "Coordinates of k are in the reciprocal axes of the conventional cell.", "The remaining notes are on the crystal's structure and ground state.", "r²SCAN+U can choose the wrong magnetic order, or give one to a crystal that really has none."], "values": {"band_gap_eV": 2.47, "gap_type": "indirect", "valence_top_at": "zone-boundary point k = (0, 0.5, 0.5)", "conduction_bottom_at": "Γ", "least_direct_gap_eV": 2.95, "least_direct_gap_at": "zone-boundary point k = (0, 0.5, 0.5)", "band_gap_with_spin_orbit_eV": 2.44, "sizes_of_the_largest_moments_within_atomic_spheres_μB": {"Co": 2.94, "O": 0.14}}, "structure": {"cell": {"a": 5.49, "b": 5.489, "c": 21.508}, "sites": [["Sr", "4a", 0, 0, 0], ["Sr", "4a", 0, 0, 0.1639], ["Sr", "4a", 0, 0, 0.3747], ["Co", "4a", 0, 0, 0.5764], ["Ta", "4a", 0, 0, 0.7766], ["O", "4a", 0, 0, 0.4832], ["O", "4a", 0, 0, 0.6884], ["O", "4a", 0, 0, 0.8723], ["O", "8b", 0.1975, 0.1976, 0.2797], ["O", "8b", 0.2379, 0.2398, 0.5849]], "relaxed_in": "r²SCAN+U (U = 2.3 eV on Co)", "starting_structure": "a calculated one from the Materials Project"}, "ground_state": {"method": "r²SCAN+U", "program": "dft", "energy_above_hull_meV_per_atom": 26, "band_gap_eV": 1.46, "band_gap_with_spin_orbit_eV": 1.43, "magnetic_order": "antiferromagnetic", "kind_of_order_is_decided_in_this_method": false}, "notes_on_the_results": {"notes": ["The gap with spin–orbit coupling is HSE06's, less the 0.03 eV that the coupling takes from the gap in r²SCAN+U on this structure.", "The remaining notes are on the crystal's structure and ground state.", "The crystal's relaxation began in space group C2 with 24 atoms in the primitive cell, and ended within 0.03 Å of the higher symmetry of space group Aea2."]}, "run_times": {"this_property": ["HSE06 single point with band energies (24 atoms, 36 k-points, bands at 5 k-points, spin-polarised): 2.7 min on 16 vCPUs (Intel Xeon)."]}}